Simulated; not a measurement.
{"formula": "Cu3RuO6", "space_group": "R-3", "property": "magnetic ground state among collinear orders", "method": {"name": "r²SCAN+U (U = 3 eV on Cu)", "program": "dft", "known_error": "It can choose the wrong order, or give one to a crystal that really has none, and on three antiferromagnets of divalent Cu in our tests, r²SCAN with a U made the strongest coupling 1.3 to 1.9 times the measured one. Its competing phases and elements may have used any of our builds. Put on one zero, their energies agreed within 0.13 meV per atom in nine of ten, but about one magnetic run in fifty ended in another state."}, "notes": ["The moments are spins alone, and a site's is that within a sphere whose radius is about 0.4 of its atom's shortest bond. That holds only a third to three quarters of a 4d or 5d ion's spin.", "A label such as Ru1 counts that element's sites, in the structure's order."], "caution": "Some of these results are doubtful; see the notes after them.", "structure": {"cell": {"a": 8.759, "c": 9.282}, "sites": [["Cu", "18f", 0.0319, 0.2858, 0.2017], ["Ru", "3a", 0, 0, 0], ["Ru", "3b", 0, 0, 0.5], ["O", "18f", 0.0118, 0.8215, 0.61], ["O", "18f", 0.0196, 0.8334, 0.123]], "relaxed_in": "r²SCAN+U (U = 3 eV on Cu)", "starting_structure": "a calculated one from the Alexandria database"}, "values": {"magnetic_order": "ferrimagnetic", "kind_of_order_is_decided_in_this_method": true, "net_moment_μB_per_formula_unit": 1.0, "magnetisation_T": 0.11, "site_moments_μB": {"Cu": 0.64, "Ru1": -1.2, "Ru2": -0.83, "O1": 0.1, "O2": 0.06}, "spin_polarisation_at_fermi_level_percent": -99, "whole_band_gap_of_the_insulating_spin_eV": 0.66, "list_of_orders": [{"order": "the ground state's order (spins opposed in all of the Cu–Ru1 pairs at 3.00 Å, none of the Cu–Cu pairs at 3.07 Å, all of the Cu–Ru2 pairs at 3.08 Å, all of the Cu–Ru1 pairs at 3.65 Å, all of the Cu–Ru2 pairs at 3.66 Å and none of the Cu–Cu pairs at 4.06 Å)", "energy_meV_per_magnetic_atom": -37}, {"order": "spins opposed in 5/6 of the Cu–Ru1 pairs at 3.00 Å, 1/3 of the Cu–Cu pairs at 3.07 Å, 5/6 of the Cu–Ru2 pairs at 3.08 Å, 5/6 of the Cu–Ru1 pairs at 3.65 Å, 5/6 of the Cu–Ru2 pairs at 3.66 Å and 1/3 of the Cu–Cu pairs at 4.06 Å", "energy_meV_per_magnetic_atom": -24}, {"order": "spins opposed in 2/3 of the Cu–Ru1 pairs at 3.00 Å, none of the Cu–Cu pairs at 3.07 Å, 2/3 of the Cu–Ru2 pairs at 3.08 Å, 2/3 of the Cu–Ru1 pairs at 3.65 Å, 2/3 of the Cu–Ru2 pairs at 3.66 Å and 2/3 of the Cu–Cu pairs at 4.06 Å", "energy_meV_per_magnetic_atom": -10.6}, {"order": "parallel spins on Cu and Ru1 with Ru2 opposed", "energy_meV_per_magnetic_atom": 0}]}, "ground_state": {"method": "r²SCAN+U", "program": "dft", "energy_above_hull_meV_per_atom": 85}, "notes_on_the_results": {"notes": ["By their coarse meshes of k-points, the list's energies can be several meV off.", "The polarisation is averaged over about 0.1 eV, and is negative since it favours the minority spin.", "Spins are opposed in all of the Cu–Ru1 pairs at 3.02 Å and in all of the Cu–Ru2 pairs at 3.07 Å. The pairs that O bridges at over 140° are Cu–O–Ru at 3.64 Å (141 to 143°), all opposed.", "This is the lowest state found from 31 collinear starts. The list's distances and energies, per Cu or Ru atom, are from rougher runs with fewer k-points, on the structure relaxed from parallel spins. With the two compared states relaxed and with the full k-points, this state lies 42 meV per Cu or Ru atom below the state whose large Cu and Ru spins are parallel. The list leaves out further states, from −10.5 up.", "The electrons with a U may settle in several states, and this is the lowest that a search found in this cell.", "It is a half-metal, with its gap in the majority spin.", "The crystal comes out as a metal with its U, which suits insulators: a U favours moments, and an order of charges or orbitals that would open a gap can be missed.", "The ground state leaves out spin–orbit coupling, which is strong on Ru, and can change or remove the moments, and with them the order and any gap."]}}